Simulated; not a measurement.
{"formula": "Sc2ZrP2", "space_group": "P4/mbm", "property": "relaxed structure and formation energy", "method": {"name": "r²SCAN", "program": "dft", "known_error": "On compounds other than oxides and halides in our tests, it missed measured formation enthalpies by 0.06 eV per atom and volumes by 1.6% on average. Its competing phases and elements may have used any of our builds. Put on one zero, their energies agreed within 0.13 meV per atom in nine of ten, but about one magnetic run in fifty ended in another state."}, "notes": ["A learned potential took the relaxation's first steps, and DFT finished it. No distortion of lower symmetry was looked for, except any that an order of spins or orbitals brings, so the crystal may be unstable against one.", "The hull is built from a list of measured and predicted phases of these elements, in the same method. Most of those were relaxed by a learned potential and then loosely by DFT, which in a few left the potential's cell as it was.", "In our tests the cohesive energies of 22 transition metals missed by 0.4 eV per atom on average, and a compound carries its elements' errors in proportion.", "The states at the Fermi level are averaged over about 0.1 eV.", "The formation energy is relative to hcp Sc (ferromagnetic in r²SCAN, unlike the real metal; the moments lower that metal by about 40 meV per Sc atom), ω-Zr (lower in r²SCAN than its usual form) and black P (measured enthalpies usually start from red P or else from white P, which lies higher).", "Our list of phases has no other structure of this formula, so none was compared."], "caution": "Some of these results are doubtful; see the notes after them.", "structure": {"cell": {"a": 7.064, "c": 3.642}, "sites": [["Sc", "4g", 0.1553, 0.6553, 0], ["Zr", "2b", 0, 0, 0.5], ["P", "4h", 0.3505, 0.8505, 0.5]], "relaxed_in": "r²SCAN", "before_relaxation": {"source": "a calculated one from the Alexandria database", "space_group": "P4/mbm", "cell": {"a": 7.059, "c": 3.625}, "sites": [["Sc", "4g", 0.1571, 0.6571, 0], ["Zr", "2b", 0, 0, 0.5], ["P", "4h", 0.3543, 0.8543, 0.5]]}}, "values": {"formation_energy_eV_per_atom": -1.332, "energy_above_hull_meV_per_atom": 81, "cohesive_energy_eV_per_atom": 5.44, "band_gap_eV": 0.0, "states_at_fermi_level_per_eV_per_atom": 0.6, "unenhanced_sommerfeld_coefficient_mJ_per_K2_per_mol_of_atoms": 1.41, "density_g_per_cm3": 4.44, "volume_Å3_per_atom": 18.17, "magnetic_order": "antiferromagnetic", "kind_of_order_is_decided_in_this_method": false, "net_moment_μB_per_formula_unit": 0.0, "dimensions_of_bonding": 3, "is_polar": false, "nearest_neighbours_Å": {"Sc–P": 2.67, "Zr–P": 2.69}, "neighbours": {"Sc": "6 P (2 at 2.67 and 4 at 2.82 Å), 3 Sc (1 at 3.10 and 2 at 3.64 Å) and 4 Zr at 3.23 Å [distorted ScP₆ trigonal prism]", "Zr": "4 P at 2.69 Å, 8 Sc at 3.23 Å and 2 Zr at 3.64 Å", "P": "6 Sc (2 at 2.67 and 4 at 2.82 Å) and 2 Zr at 2.69 Å"}, "lowest_mixture_of_other_formulas": [{"formula": "Sc3P2", "space_group": "Pnma", "share_of_atoms": 0.667, "formation_energy_eV_per_atom": -1.425, "structure_is_from": "the Materials Project"}, {"formula": "Zr3P2", "space_group": "Pnma", "share_of_atoms": 0.333, "formation_energy_eV_per_atom": -1.387, "structure_is_by_analogy": true}], "energy_above_that_mixture_meV_per_atom": 81}, "notes_on_the_results": {"notes": ["Through its 6 P, Sc shares faces with 3 Sc, edges with 6 Sc and 4 Zr, and corners with 8 Sc (Sc–P–Sc 146°) and 4 Zr. Through its 4 P, Zr shares edges with 8 Sc, and corners with 8 Sc and 4 Zr (Zr–P–Zr 136°).", "The magnetic order is undecided, since the lowest states are too close to rank with confidence. Only some starts reach its moments, and DFT often gives such a metal moments that the real one lacks, so this one's may not be real."]}, "run_times": {"relaxation_and_ground_state": ["The learned potential PET-MAD, first guess at the structure, which DFT may not use (10 atoms): 13 s on 4 vCPUs (AMD EPYC).", "r²SCAN single point, 10 runs (10 atoms): from 6 s (72 k-points, spin-polarised) to 29 s (450 k-points, spin-polarised) on 4 vCPUs (AMD EPYC), summing to 2.7 min.", "r²SCAN single point, 8 runs (spin-polarised): from 11 s to 23 s (both of those: 20 atoms, 96 k-points, light settings) on 16 vCPUs (AMD EPYC), summing to 1.9 min.", "r²SCAN relaxation, 2 runs (10 atoms, 216 k-points): 8 s (6 steps) and 12 s (spin-polarised, 5 steps) on 16 vCPUs (AMD EPYC).", "r²SCAN single point with band energies (10 atoms, 450 k-points, bands at 224 k-points, spin-polarised): 20 s on 16 vCPUs (AMD EPYC).", "Together these used 54 vCPU-minutes."]}}